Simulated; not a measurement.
{"title": "On δ-ZnCl₂(100), Al(CH₃)₃ hands one CH₃ to one Zn atom, and leaves with one of the surface's halogen atoms", "sort": "barrier of a ligand exchange", "process": "A model of a step in thermal atomic layer etching. Materials and reagents are varied systematically, so this pair needn't be a known or workable etch.", "equation": "Cl* + Al(CH₃)₃ → CH₃* + AlCl(CH₃)₂", "notation": "A star marks what is bound to the surface. Each gas is the one written molecule, though some would condense or form dimers, as those of Al and Ga do strongly.", "surface": "δ-ZnCl₂(100). The reacting atom is one of the top Zn atoms, chosen for its low coordination. It starts with 4 Cl as neighbours, of which no Cl is terminal. Only paths that hand the ligand to that atom were searched.", "series": [{"series": "On chlorides, heavier halides and chlorinated surfaces, Al(CH₃)₃ hands one CH₃ to a metal atom, and leaves with one of the surface's halogen atoms", "what_changes": "the surface", "here": "δ-ZnCl₂(100)"}, {"series": "On δ-ZnCl₂(100), a reagent hands one CH₃ to one Zn atom, and leaves with one of the surface's halogen atoms", "what_changes": "the reagent", "here": "Al(CH₃)₃"}], "method": {"slab": "The slab was cut from the crystal, at r²SCAN+rVV10's lattice, as a stoichiometric and nonpolar one whose ending the learned potential PET-MAD chose. Both its sides were relaxed in r²SCAN+rVV10 before its lowest atoms were held. For this record DFT relaxed all but the 25 held atoms of the slab's 72 (Zn₂₄Cl₄₈), in a periodic cell of 14.26 by 14.26 Å at 64° (1.82 nm²) that is 27.5 Å high.", "dft": "Plane-wave PAW DFT, with a cutoff of 510 eV (around which the plane waves fade out), the Γ point alone, Gaussian smearing of 0.02 eV and a dipole correction. Each gas is one molecule in a box, at the same cutoff. Structures were converged on r²SCAN+rVV10's own forces, to 0.03 eV/Å unless a doubt says otherwise, by our optimiser, in which a learned potential only chooses the next point. Each energy is then a single point with a search for lower electronic states, magnetic ones included. The values in HSE06-D3(BJ), rev-vdW-DF2, RPBE and ωB97M-V are such single points on r²SCAN+rVV10's structures, and not those methods' own minima or saddles. RPBE has no dispersion term, so can put a state that dispersion binds, as it does a large adsorbed molecule, far too high.", "search": "Paths were searched with the potential PET-MAD (PET-MAD-S 1.6, learned from r²SCAN without spin), with D3(BJ) added. From 48 choices of reacting atoms it relaxed 225 poses with the bonds half made, tried to climb from 40 of them to saddles, and drove the bonds from 20 other starts, and found 37 paths, repeats included. The choices were of these sorts: Al goes to a bridging Cl of the same Zn atom; Al goes to a bridging Cl that isn't bonded to that Zn atom. 4 of the lowest paths were then tried in DFT. The record gives one that runs downhill from the gas if there is one, and otherwise the lowest, preferring those without side reactions. Each saddle has a negative curvature in DFT, and was followed down on both sides. A lower path, or another reaction altogether, may exist. Any barrier between the gas and the path's start wasn't searched for in DFT. Where a path's products lie above its saddle, it was ranked mostly by their energy in the potential. The potential also searched for deeper bound states, from about 30 starts in which the ligand had already passed. In r²SCAN+rVV10, none had a rise to the products over 0.1 eV above the path's largest.", "zero_point_terms": "They are harmonic, from the vibrations of 19 atoms at and around the reacting bonds, with all the others held.", "warnings": "The optimiser's points go through the program's interface for dynamics, which can warn of a trajectory's energy whenever the search jumps to an unrelated structure. A real change of electronic state at a given structure shows against its single point, and is then listed as a doubt."}, "known_errors": ["This sort missed our check against the temperatures at which chlorosilanes begin to exchange Cl for F on fluoride powders, which tests only an order. Over 14 cases, the path's highest point over the free reagent in r²SCAN+rVV10 put 16 of 22 like pairs (73%) in the measured order, where the mark was 75% and chance gives 50%. No other reagent or sort of surface was tested. Si(CH₃)₄, which doesn't react, lay above SiCl₄ on 5 of the 5 fluorides that have both values, where the mark was 5 of 6. No single step's measured barrier was found.", "A search with twice the effort and another seed led DFT to a highest saddle or a product over 0.1 eV lower in 8 of 28 repeated cases (by up to 1.19 eV), and to another sort of outcome in 3. On bare oxides alone, it found a lower one in 4 of 7. A finer k-mesh changed 14 cases' energies by 0.003 eV on average (0.4% of their mean size), and by at most 0.01.", "Molecules and crystals passed our check of the changes between like cases, against measured or tabulated enthalpies, which include the vibrations that these energies lack. r²SCAN+rVV10's mean errors, with their shares of the enthalpies' mean size, were 0.17 eV (5%) for 19 sublimations of halides, 0.10 eV (9%) for 13 gaseous dimers and adducts, 0.31 eV (33%) for 9 gas reactions that each exchange two to four F for Cl (half of it from InF₃ alone) and 0.33 eV (35%) for 4 reactions that form gaseous acetylacetonates. In the first two groups its values mostly lie above the enthalpies. On r²SCAN+rVV10's structures the four shares were 4, 8, 50 and 52% in HSE06-D3(BJ); 11, 10, 39 and 46% in rev-vdW-DF2; 43, 42, 41 and 53% in RPBE; 4, 5, 35 and 24% in ωB97M-V.", "Energies are electronic ones, extrapolated to no smearing, with no zero-point, thermal or entropy terms and no spin–orbit coupling. They hold for this slab and coverage, and the slab's size wasn't varied for this case."], "doubts": ["Some of these results are doubtful; see the notes after them."], "reacting_bonds": {"site_and_mechanism": "Al goes to a bridging Cl of the same Zn atom", "bonds_to_form": ["C78–Zn21", "Al73–Cl45"], "bonds_to_break": ["Al73–C78"], "bonds_free_to_break_or_stay": ["Cl45–Zn21"]}, "outcome": "Two saddles were found on the path. The step's largest rise is from the adsorbed complex to the products apart.", "values": [{"quantity": "barrier", "definition": "The energy of saddle 2 less that of the adsorbed complex. It's the path's largest rise from a minimum to a later saddle. The path itself starts 0.09 eV above the latter, and no barrier between those two was calculated.", "eV": {"r²SCAN+rVV10": 0.39, "HSE06-D3(BJ)": 0.47, "rev-vdW-DF2": 0.38, "RPBE": 0.82, "ωB97M-V": 0.39}, "agreement": "The slab's 4 methods with dispersion span 0.09 eV, or 23% of r²SCAN+rVV10's value.", "zero_point_term_to_add_eV": {"r²SCAN+rVV10": 0.05}}, {"quantity": "saddle's energy from the gas", "definition": "The energy of saddle 2 less that of the reactants apart. It's negative where the saddle lies below the gas's level.", "eV": {"r²SCAN+rVV10": -0.1, "HSE06-D3(BJ)": -0.1, "rev-vdW-DF2": -0.06, "RPBE": 1.03, "ωB97M-V": -0.14}, "agreement": "The slab's 4 methods with dispersion agree on the sign, and span 0.08 eV. RPBE, without dispersion, has the opposite sign to r²SCAN+rVV10.", "zero_point_term_to_add_eV": {"r²SCAN+rVV10": 0.09}}, {"quantity": "reverse barrier", "definition": "The energy of saddle 1 less that of intermediate 1. It's the largest such rise on the way back from the path's end. Each method takes its own largest such value, among the sound states that it calculated, so in rev-vdW-DF2 and RPBE it's from the path's end to saddle 2.", "eV": {"r²SCAN+rVV10": 0.08, "HSE06-D3(BJ)": 0.05, "rev-vdW-DF2": 0.06, "RPBE": 0.06, "ωB97M-V": 0.04}, "agreement": "The slab's 4 methods with dispersion span 0.04 eV.", "zero_point_term_to_add_eV": {"r²SCAN+rVV10": -0.03}}, {"quantity": "largest rise", "definition": "Each method's own largest rise from one state to a later one, between the reactants and the products, among the states that it calculated. In r²SCAN+rVV10 it's from the adsorbed complex to the products apart.", "eV": {"r²SCAN+rVV10": 0.94, "HSE06-D3(BJ)": 1.06, "rev-vdW-DF2": 0.76, "RPBE": 1.03, "ωB97M-V": 0.97}, "agreement": "The slab's 4 methods with dispersion span 0.30 eV, or 32% of r²SCAN+rVV10's value.", "zero_point_term_to_add_eV": {"r²SCAN+rVV10": -0.02}}, {"quantity": "adsorption energy", "definition": "The energy of the adsorbed complex less that of the reactants apart. It's negative where the gas binds. That state is a chemically bound adduct, with Al73–Cl60 formed. Only places near the reacting sites were searched.", "eV": {"r²SCAN+rVV10": -0.49, "HSE06-D3(BJ)": -0.57, "rev-vdW-DF2": -0.44, "RPBE": 0.21, "ωB97M-V": -0.53}, "agreement": "The slab's 4 methods with dispersion agree on the sign, and span 0.13 eV, or 27% of r²SCAN+rVV10's value. RPBE, without dispersion, has the opposite sign to r²SCAN+rVV10.", "zero_point_term_to_add_eV": {"r²SCAN+rVV10": 0.04}}, {"quantity": "reaction energy", "definition": "The energy of the products apart less that of the reactants apart. It's negative where the step releases energy. The surface after was relaxed from this path's end, and may not be in its lowest form.", "eV": {"r²SCAN+rVV10": 0.45, "HSE06-D3(BJ)": 0.49, "rev-vdW-DF2": 0.32, "RPBE": 0.31, "ωB97M-V": 0.44}, "agreement": "The slab's 4 methods with dispersion agree on the sign, and span 0.17 eV, or 38% of r²SCAN+rVV10's value. RPBE, without dispersion, has the same sign as r²SCAN+rVV10.", "zero_point_term_to_add_eV": {"r²SCAN+rVV10": 0.02}}, {"quantity": "reaction energy before anything leaves", "definition": "The energy of the path's end less that of the reactants apart.", "eV": {"r²SCAN+rVV10": -0.14, "HSE06-D3(BJ)": -0.14, "rev-vdW-DF2": -0.12, "RPBE": 0.97, "ωB97M-V": -0.17}, "agreement": "The slab's 4 methods with dispersion agree on the sign, and span 0.05 eV, or 36% of r²SCAN+rVV10's value. RPBE, without dispersion, has the opposite sign to r²SCAN+rVV10.", "zero_point_term_to_add_eV": {"r²SCAN+rVV10": 0.09}}, {"quantity": "desorption energy of what leaves", "definition": "The energy of the products apart less that of the path's end. It includes the surface's relaxation afterwards, and no barrier to it was searched for.", "eV": {"r²SCAN+rVV10": 0.59, "HSE06-D3(BJ)": 0.63, "rev-vdW-DF2": 0.44, "RPBE": -0.66, "ωB97M-V": 0.61}, "agreement": "The slab's 4 methods with dispersion agree on the sign, and span 0.19 eV, or 32% of r²SCAN+rVV10's value. RPBE, without dispersion, has the opposite sign to r²SCAN+rVV10.", "zero_point_term_to_add_eV": {"r²SCAN+rVV10": -0.07}}, {"quantity": "reaction energy once the surface has settled", "definition": "The same equation's energy, with the surface after in the lowest form that a separate search found for the ligand on that atom. It was relaxed by DFT, at a cutoff of 570 eV throughout, and no path to it was calculated. This record's doubts don't cover that form.", "eV": {"r²SCAN+rVV10": 0.24, "rev-vdW-DF2": 0.23, "RPBE": 0.29, "HSE06-D3(BJ)": 0.31, "ωB97M-V": 0.31}, "agreement": "The slab's 4 methods with dispersion agree on the sign, and span 0.08 eV, or 33% of r²SCAN+rVV10's value. RPBE, without dispersion, has the same sign as r²SCAN+rVV10."}], "rate_constants": {"about": "log₁₀ of rates in s⁻¹ over one saddle at one site, by harmonic transition-state theory. Each takes its method's energies, and r²SCAN+rVV10's quantum vibrations of the atoms that the zero-point terms cover, with those under 50 cm⁻¹ raised to that. The spread is that of the methods with dispersion. It isn't the whole error, since tunnelling, other paths, anharmonic motion and the other atoms' entropy are left out. None is given where a barrier is too low for the theory, or from a molecule that the method binds by under 3kT. They haven't been checked against measurements, and aren't rates of growth or etching.", "tables": [{"of": "From the gas over saddle 2. It's for a free site and an ideal gas at 1 Torr, and holds while adsorbed molecules mostly desorb again. None is given where they would mostly fill the site. The products lie above this saddle, so the whole step can be far slower.", "rates": [{"celsius": 150, "log10_per_second": {"r²SCAN+rVV10": -0.8, "HSE06-D3(BJ)": -0.7, "rev-vdW-DF2": -1.2, "RPBE": -14.2, "ωB97M-V": -0.3}, "spread_in_decades": 0.9}, {"celsius": 250, "log10_per_second": {"r²SCAN+rVV10": -0.8, "HSE06-D3(BJ)": -0.7, "rev-vdW-DF2": -1.1, "RPBE": -11.6, "ωB97M-V": -0.3}, "spread_in_decades": 0.8}, {"celsius": 350, "log10_per_second": {"r²SCAN+rVV10": -0.7, "HSE06-D3(BJ)": -0.7, "rev-vdW-DF2": -1.0, "RPBE": -9.9, "ωB97M-V": -0.4}, "spread_in_decades": 0.6}]}, {"of": "From the adsorbed complex over saddle 2. The molecule can desorb instead, so this doesn't rank gases by how readily they react. The products lie above this saddle, so the whole step can be far slower.", "rates": [{"celsius": 150, "log10_per_second": {"r²SCAN+rVV10": 6.2, "HSE06-D3(BJ)": 5.2, "rev-vdW-DF2": 6.3, "RPBE": null, "ωB97M-V": 6.2}, "spread_in_decades": 1.1}, {"celsius": 250, "log10_per_second": {"r²SCAN+rVV10": 7.1, "HSE06-D3(BJ)": 6.4, "rev-vdW-DF2": 7.2, "RPBE": null, "ωB97M-V": 7.1}, "spread_in_decades": 0.8}, {"celsius": 350, "log10_per_second": {"r²SCAN+rVV10": 7.8, "HSE06-D3(BJ)": 7.1, "rev-vdW-DF2": 7.9, "RPBE": null, "ωB97M-V": 7.8}, "spread_in_decades": 0.8}]}, {"of": "Backwards from intermediate 1 over saddle 1. The molecule can desorb instead, so this doesn't rank gases by how readily they react.", "rates": [{"celsius": 150, "log10_per_second": {"r²SCAN+rVV10": 11.9, "HSE06-D3(BJ)": null, "rev-vdW-DF2": null, "RPBE": null, "ωB97M-V": null}}, {"celsius": 250, "log10_per_second": {"r²SCAN+rVV10": 12.1, "HSE06-D3(BJ)": null, "rev-vdW-DF2": null, "RPBE": null, "ωB97M-V": null}}, {"celsius": 350, "log10_per_second": {"r²SCAN+rVV10": 12.2, "HSE06-D3(BJ)": null, "rev-vdW-DF2": null, "RPBE": null, "ωB97M-V": null}}]}]}, "states": {"about": "All of these are r²SCAN+rVV10's, unless a key names another method. An atom's number is its place in the cell, and a bonded neighbour is any atom within about 1.3 times the sum of the covalent radii, which at a saddle can be a mere contact. Energies count from the surface before the step, with any arriving gas far away. An imaginary wavenumber is from DFT's curvature along a direction that the optimiser's model gave, so its size is a lower limit. Stiff vibrations are the harmonic ones above 1300 cm⁻¹, of the atoms around the reacting bonds alone. A slab's gap and edges are those of the whole thin slab at its k-points, surface states and underside included, so they aren't the material's own. Where a molecule has no bound empty level, its LUMO is a state of its box. The dipole is the whole cell's, and is positive where its positive end is on top.", "in_order": [{"state": "the surface before the step", "is": "a minimum", "lengths_Å": {"Cl45–Zn21": 2.27}, "bonded_neighbours_Å": {"Zn21": "Cl45 2.27, Cl48 2.27, Cl63 2.29, Cl62 2.31", "Cl45": "Zn21 2.27, Zn15 2.29"}, "bader_charges_e": {"Zn21": 1.19, "Cl45": -0.59}, "gap_eV": {"r²SCAN+rVV10": 3.82, "HSE06-D3(BJ)": 4.74}, "band_edges_from_the_vacuum_eV": {"r²SCAN+rVV10": {"highest_filled": -7.2, "lowest_empty": -3.38}, "HSE06-D3(BJ)": {"highest_filled": -7.83, "lowest_empty": -3.09}}, "dipole_e_Å": 0.49}, {"state": "the arriving gas", "is": "a molecule of AlC₃H₉", "lengths_Å": {"Al73–C78": 1.95}, "bonded_neighbours_Å": {"Al73": "C82 1.95, C74 1.95, C78 1.95", "C78": "H80 1.09, H79 1.09, H81 1.10, Al73 1.95"}, "bader_charges_e": {"Al73": 2.35, "C78": -0.75}, "homo_lumo_gap_eV": {"r²SCAN+rVV10": 5.77, "HSE06-D3(BJ)": 6.42}}, {"state": "the adsorbed complex", "is": "a minimum off the path, the lowest that was found with the gas whole, which may lie at another site", "energy_eV": -0.49, "lengths_Å": {"Al73–C78": 1.96, "Al73–Cl60": 2.72, "H81–Cl45": 3.0}, "bonded_neighbours_Å": {"Cl45": "Zn21 2.27, Zn15 2.28", "Cl60": "Zn16 2.31, Zn9 2.34, Al73 2.72", "Al73": "C74 1.96, C82 1.96, C78 1.96, Cl60 2.72", "C78": "H81 1.09, H79 1.09, H80 1.10, Al73 1.96", "H81": "C78 1.09"}, "bader_charges_e": {"Cl45": -0.59, "Cl60": -0.65, "Al73": 2.36, "C78": -0.73, "H81": -0.02, "sum over the atoms from the gas": 0.0}, "gap_eV": {"r²SCAN+rVV10": 2.75, "HSE06-D3(BJ)": 3.66}, "dipole_e_Å": 0.29, "other_bonds_since_the_reactants": "Cl60–Al73 formed"}, {"state": "the path's start", "is": "a minimum", "energy_eV": -0.4, "lengths_Å": {"C78–Zn21": 3.76, "Al73–Cl45": 3.28, "Al73–C78": 1.96, "Cl45–Zn21": 2.29}}, {"state": "saddle 1", "is": "a saddle", "energy_eV": -0.29, "lengths_Å": {"C78–Zn21": 2.7, "Al73–Cl45": 2.6, "Al73–C78": 1.99, "Cl45–Zn21": 2.35}, "angles_deg": {"Al73–C78–Zn21": 84, "Cl45–Zn21–C78": 90, "C78–Al73–Cl45": 102, "Zn21–Cl45–Al73": 80}, "imaginary_wavenumber_per_cm": 64, "bonded_neighbours_Å": {"Zn21": "Cl62 2.32, Cl63 2.32, Cl45 2.35, Cl48 2.39", "Cl45": "Zn21 2.35, Zn15 2.37, Al73 2.60", "Al73": "C74 1.95, C82 1.96, C78 1.99, Cl45 2.60", "C78": "H79 1.09, H81 1.09, H80 1.11, Al73 1.99"}, "bader_charges_e": {"Zn21": 1.21, "Cl45": -0.68, "Al73": 2.37, "C78": -0.74}, "gap_eV": {"r²SCAN+rVV10": 3.24, "HSE06-D3(BJ)": 4.14}, "dipole_e_Å": 0.52}, {"state": "intermediate 1", "is": "a minimum", "energy_eV": -0.37, "lengths_Å": {"C78–Zn21": 2.16, "Al73–Cl45": 2.41, "Al73–C78": 2.1, "Cl45–Zn21": 2.54}, "bonded_neighbours_Å": {"Zn21": "C78 2.16, Cl48 2.40, Cl62 2.41, Cl63 2.42, Cl45 2.54", "Cl45": "Zn15 2.37, Zn21 2.54, Al73 2.41", "Al73": "C74 1.95, C82 1.95, C78 2.10, Cl45 2.41", "C78": "H81 1.09, H79 1.10, H80 1.10, Al73 2.10, Zn21 2.16"}, "bader_charges_e": {"Zn21": 1.16, "Cl45": -0.72, "Al73": 2.38, "C78": -0.72}, "gap_eV": {"r²SCAN+rVV10": 3.66, "HSE06-D3(BJ)": 4.55}, "dipole_e_Å": 0.7}, {"state": "saddle 2", "is": "a saddle", "energy_eV": -0.1, "lengths_Å": {"C78–Zn21": 1.96, "Al73–Cl45": 2.28, "Al73–C78": 2.73, "Cl45–Zn21": 3.01}, "angles_deg": {"Al73–C78–Zn21": 98, "Cl45–Zn21–C78": 88, "C78–Al73–Cl45": 89, "Zn21–Cl45–Al73": 83}, "imaginary_wavenumber_per_cm": 86, "bonded_neighbours_Å": {"Zn21": "C78 1.96, Cl48 2.32, Cl62 2.53, Cl63 2.54", "Cl45": "Al73 2.28, Zn15 2.35", "Al73": "C82 1.94, C74 1.94, Cl45 2.28, Cl60 2.76", "C78": "H81 1.09, H79 1.10, H80 1.10, Zn21 1.96"}, "bader_charges_e": {"Zn21": 1.05, "Cl45": -0.76, "Al73": 2.36, "C78": -0.41}, "gap_eV": {"r²SCAN+rVV10": 3.42, "HSE06-D3(BJ)": 4.27}, "dipole_e_Å": 0.59, "other_bonds_since_the_reactants": "Cl60–Al73 formed"}, {"state": "the path's end", "is": "a minimum", "energy_eV": -0.14, "lengths_Å": {"C78–Zn21": 1.94, "Al73–Cl45": 2.29, "Al73–C78": 3.13, "Cl45–Zn21": 3.17}, "bonded_neighbours_Å": {"Zn21": "C78 1.94, Cl48 2.32, Cl62 2.52, Cl63 2.56", "Cl45": "Al73 2.29, Zn15 2.33", "Al73": "C82 1.94, C74 1.94, Cl45 2.29, Cl60 2.47", "C78": "H81 1.09, H79 1.09, H80 1.09, Zn21 1.94"}, "bader_charges_e": {"Zn21": 1.02, "Cl45": -0.75, "Al73": 2.37, "C78": -0.34}, "gap_eV": {"r²SCAN+rVV10": 3.1, "HSE06-D3(BJ)": 3.93}, "dipole_e_Å": 0.52, "other_bonds_since_the_reactants": "Cl60–Al73 formed"}, {"state": "the surface after the step", "is": "a minimum", "lengths_Å": {"C78–Zn21": 1.94}, "stiff_vibrations_per_cm": [1452, 1457, 3020, 3101, 3111], "bonded_neighbours_Å": {"Zn21": "C78 1.94, Cl48 2.36, Cl62 2.44, Cl63 2.46", "C78": "H80 1.09, H79 1.09, H81 1.09, Zn21 1.94"}, "bader_charges_e": {"Zn21": 1.01, "C78": -0.35}, "gap_eV": {"r²SCAN+rVV10": 3.14, "HSE06-D3(BJ)": 3.97}, "band_edges_from_the_vacuum_eV": {"r²SCAN+rVV10": {"highest_filled": -6.67, "lowest_empty": -3.53}, "HSE06-D3(BJ)": {"highest_filled": -7.21, "lowest_empty": -3.24}}, "dipole_e_Å": 0.31, "other_bonds_since_the_reactants": "Zn15–Cl51 formed"}, {"state": "the leaving gas", "is": "a molecule of AlC₂H₆Cl", "lengths_Å": {"Al73–Cl45": 2.11}, "bonded_neighbours_Å": {"Cl45": "Al73 2.11", "Al73": "C74 1.94, C82 1.94, Cl45 2.11"}, "bader_charges_e": {"Cl45": -0.85, "Al73": 2.36}, "homo_lumo_gap_eV": {"r²SCAN+rVV10": 5.82, "HSE06-D3(BJ)": 6.49}}]}, "structures": {"about": "Positions in Å of the reacting groups and the atoms that hold them, with the vacuum along +z. The minima and saddles are r²SCAN+rVV10's. The slab is periodic in its plane, so two bonded atoms may be printed a cell apart.", "the path's start": "Zn15 13.60 14.45 13.15; Zn21 11.59 11.71 14.57; Cl45 13.73 12.49 14.38; Cl48 10.79 11.57 12.45; Cl60 17.26 13.19 15.30; Cl62 10.28 13.35 15.53; Cl63 11.69 9.72 15.70; Al73 14.28 12.33 17.61; C74 15.17 14.05 17.87; H75 14.79 14.53 18.78; H76 16.26 14.01 17.93; H77 14.91 14.73 17.05; C78 12.41 12.32 18.19; H79 11.77 11.51 17.84; H80 12.44 12.22 19.29; H81 11.90 13.27 18.00; C82 15.21 10.66 17.17; H83 16.29 10.78 17.10; H84 15.01 9.90 17.93; H85 14.86 10.25 16.22", "saddle 1": "Zn15 13.57 14.49 13.14; Zn21 11.59 11.81 15.03; Cl45 13.75 12.50 14.41; Cl48 10.87 11.66 12.76; Cl60 17.30 13.21 15.30; Cl62 10.15 13.52 15.60; Cl63 11.60 9.60 15.73; Al73 14.06 12.33 16.99; C74 14.77 14.04 17.61; H75 14.54 14.13 18.68; H76 15.85 14.17 17.51; H77 14.28 14.89 17.13; C78 12.17 12.24 17.63; H79 11.29 11.64 17.38; H80 12.48 11.78 18.59; H81 11.82 13.25 17.86; C82 15.06 10.66 16.92; H83 16.13 10.81 16.75; H84 14.97 10.13 17.88; H85 14.71 9.97 16.16", "saddle 2": "Zn15 13.62 14.53 13.06; Zn21 11.40 11.87 15.38; Cl45 14.07 12.49 14.13; Cl48 10.90 11.83 13.11; Cl60 17.22 13.22 15.21; Cl62 9.60 13.59 15.78; Cl63 11.38 9.37 15.87; Al73 14.79 12.48 16.29; C74 14.83 14.10 17.36; H75 14.50 13.84 18.37; H76 15.83 14.53 17.45; H77 14.17 14.89 17.00; C78 12.20 12.27 17.12; H79 11.39 11.94 17.78; H80 13.05 11.67 17.46; H81 12.35 13.33 17.32; C82 15.33 10.67 16.73; H83 16.37 10.46 16.46; H84 15.23 10.50 17.80; H85 14.71 9.93 16.23", "the path's end": "Zn15 13.62 14.49 13.09; Zn21 11.22 11.88 15.37; Cl45 14.09 12.50 14.19; Cl48 10.87 11.86 13.08; Cl60 17.26 13.26 15.19; Cl62 9.20 13.37 15.69; Cl63 11.35 9.38 15.88; Al73 15.13 12.58 16.24; C74 14.93 14.14 17.37; H75 14.49 13.81 18.32; H76 15.89 14.61 17.60; H77 14.27 14.91 16.97; C78 12.10 12.40 17.02; H79 11.39 12.22 17.83; H80 12.98 11.78 17.22; H81 12.35 13.46 17.03; C82 15.45 10.74 16.76; H83 16.47 10.40 16.55; H84 15.29 10.62 17.84; H85 14.78 10.04 16.26"}, "notes_on_the_results": {"doubts": ["This path leaves the surface 0.21 eV above its lowest form, so its reaction energy, and any rise to its products, overstate what the exchange has to cost."]}, "run_times": ["search for a molecule's low forms with the learned potential OrbMol-v2, 2 runs (10 to 13 atoms): 18 to 21 s each on 8 vCPUs (AMD EPYC).", "search for the step's paths with the learned potential PET-MAD and D3(BJ) (85 atoms): 3,651 s on 16 vCPUs (AMD EPYC).", "r²SCAN+rVV10 relaxation, with the learned potential PET-MAD choosing the steps, 11 runs (72 to 85 atoms): 28 to 202 s each on 16 vCPUs (AMD EPYC, Intel Xeon).", "r²SCAN+rVV10 single point, with a search for lower electronic states, 16 runs (72 to 85 atoms): 52 to 267 s each on 16 vCPUs (AMD EPYC, AMD EPYC 9755, Intel Xeon).", "r²SCAN+rVV10 relaxation of a molecule in the DFT code, with the learned potential PET-MAD choosing the steps, 3 runs (10 to 13 atoms): 27 to 59 s each on 8 vCPUs (AMD EPYC, Intel Xeon).", "r²SCAN+rVV10 single point of a molecule in the DFT code, with a search for lower electronic states, 5 runs (10 to 13 atoms): 25 to 54 s each on 8 vCPUs (AMD EPYC, Intel Xeon).", "r²SCAN+rVV10 search for saddles and their ends in the DFT code, with the learned potential PET-MAD choosing the steps (85 atoms): 1,887 s on 16 vCPUs (Intel Xeon).", "rev-vdW-DF2 single point of a molecule in the DFT code, with a search for lower electronic states, 4 runs (10 to 13 atoms): 32 to 37 s each on 8 vCPUs (AMD EPYC, Intel Xeon).", "RPBE single point of a molecule in the DFT code, with a search for lower electronic states, 4 runs (10 to 13 atoms): 11 to 22 s each on 8 vCPUs (AMD EPYC, Intel Xeon).", "HSE06-D3(BJ) single point of a molecule in the DFT code, with a search for lower electronic states, 4 runs (10 to 13 atoms): 23 to 41 s each on 8 vCPUs (AMD EPYC, Intel Xeon).", "ωB97M-V single point of a molecule in the DFT code, with a search for lower electronic states, 2 runs (10 to 13 atoms): 66 to 69 s each on 8 vCPUs (AMD EPYC, Intel Xeon).", "rev-vdW-DF2 single point, with a search for lower electronic states, 4 runs (72 to 85 atoms): 39 to 101 s each on 16 vCPUs (AMD EPYC, Intel Xeon).", "RPBE single point, with a search for lower electronic states, 4 runs (72 to 85 atoms): 20 to 63 s each on 16 vCPUs (AMD EPYC, Intel Xeon).", "HSE06-D3(BJ) single point, with a search for lower electronic states, 3 runs (72 to 85 atoms): 343 to 614 s each on 16 vCPUs (Intel Xeon).", "ωB97M-V single point, with a search for lower electronic states, 3 runs (72 to 85 atoms): 1,076 to 1,362 s each on 16 vCPUs (AMD EPYC, Intel Xeon).", "rev-vdW-DF2 single points on 5 structures in the DFT code, with a search for lower electronic states (85 atoms): 401 s on 16 vCPUs (Intel Xeon).", "RPBE single points on 5 structures in the DFT code, with a search for lower electronic states (85 atoms): 333 s on 16 vCPUs (Intel Xeon).", "HSE06-D3(BJ) single points on 5 structures in the DFT code, with a search for lower electronic states (85 atoms): 1,854 s on 16 vCPUs (Intel Xeon).", "ωB97M-V single points on 5 structures in the DFT code, with a search for lower electronic states (85 atoms): 4,925 s on 16 vCPUs (Intel Xeon).", "r²SCAN+rVV10 force constants by finite differences in the DFT code, 7 runs (72 to 85 atoms): 394 to 3,029 s each on 16 vCPUs (Intel Xeon).", "r²SCAN+rVV10 force constants by finite differences in the DFT code, 2 runs (10 to 13 atoms): 226 to 281 s each on 8 vCPUs (AMD EPYC, Intel Xeon).", "search for bound states with the learned potential PET-MAD and D3(BJ) (85 atoms): 153 s on 16 vCPUs (Intel Xeon).", "HSE06-D3(BJ) single point, with a search for lower electronic states (72 atoms): 16 s on one H100.", "ωB97M-V single point, with a search for lower electronic states (72 atoms): 36 s on one H200.", "search for low forms with the learned potential PET-MAD and D3(BJ) (75 atoms): 653 s on 16 vCPUs (AMD EPYC).", "r²SCAN+rVV10 relaxation of a molecule in the DFT code, with the learned potential OrbMol-v2 choosing the steps, 2 runs (10 to 13 atoms): 19 to 20 s each on 16 vCPUs (AMD EPYC).", "a run of the DFT code that needed more memory, 2 runs (10 to 13 atoms): 31 to 33 s each on 8 vCPUs (AMD EPYC).", "ωB97M-V single point of a molecule in the DFT code, with a search for lower electronic states, 2 runs (10 to 13 atoms): 17 to 19 s each on one H200."]}